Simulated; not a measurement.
{"formula": "CuSbS3", "space_group": "R-3", "property": "point defect", "of": {"defect": "W on Sb's site"}, "method": {"name": "r²SCAN+rVV10 supercell at one k-point, searched from several starting structures in PBEsol, corrected for its size, and set against HSE06's band edges", "program": "VASP 6.6.1, with our DFT code for the band edges and the permittivity, and pydefect 0.10.1 for the correction"}, "notes": ["Charges from +1 to −1 were calculated, in a supercell of 60 atoms whose images lie 11.3 Å apart. There, at one mean-value k-point, away from Γ, VASP relaxed eleven defect structures with PBEsol, and then, with r²SCAN+rVV10, the best at each charge that the defect held. A relaxation stops, often at its first step in the second functional, once it is predicted to gain under 4 meV more in the first or 8 meV in the second, and that gain is counted. One that runs out of steps may have up to 50 meV left. The size correction (after Kumagai and Oba) uses a static permittivity of 7.3 to 18.4 by axis, from our DFT code's perturbation theory with r²SCAN. That functional gives this crystal a direct gap of only 0.34 eV, so the permittivity is a rough one, from a coarse k-mesh that avoids the points of high symmetry.", "Spin–orbit coupling is left out, though it is strong in the 5d shell of W, so any level or spin that involves that shell is less sure.", "The remaining notes are on the crystal's structure and ground state.", "r²SCAN+rVV10 puts Cu's and Ag's filled d levels too high, so such a compound's gap is typically 0.6 to 1.1 eV too narrow, and can close."], "caution": "Some of these results are doubtful; see the notes after them.", "structure": {"cell": {"a": 6.282, "c": 18.16}, "sites": [["Cu", "6c", 0, 0, 0.0752], ["Sb", "6c", 0, 0, 0.3345], ["S", "18f", 0.0033, 0.3522, 0.9168]], "relaxed_in": "r²SCAN+rVV10", "starting_structure": "a calculated one from the Alexandria database"}, "values": {"host_band_gap_eV": 0.87, "stable_charges": [1, 0, -1], "transition_levels": [{"charges": "+1/0", "above_valence_band_eV": 0.63, "below_conduction_band_eV": 0.24}, {"charges": "0/-1", "above_valence_band_eV": 0.86, "below_conduction_band_eV": 0.01}], "formation_energy_with_fermi_level_at_valence_band_top_eV": {"+1": 0.75, "0": 1.38, "-1": 2.24}, "formation_energy_with_fermi_level_in_mid_gap_eV": 1.19, "growth_for_these_energies": {"favours_the_defect": "most", "chemical_potentials_from_elements_at_0_K_eV": {"W": -2.7, "Sb": -0.76}, "in_equilibrium_with": ["the phases into which the crystal would decompose, in its place", "solid CuS₂ from the Materials Project", "solid Sb₂S₃ from the Materials Project", "solid Cu₉Sb₄S₁₂ (structure by analogy)", "solid WS₂ from the Materials Project"]}, "unpaired_electrons": {"+1": 0, "0": 1, "-1": null}, "capture_of_a_carrier": {"charge_before": 0, "captures": "hole", "zero_phonon_line_eV": 0.63, "relaxation_energy_eV": 0.08, "mean_phonon_energy_meV": null, "huang_rhys_factor": null, "classical_barrier_to_nonradiative_capture_eV": null, "emission_peak_if_radiative_eV": 0.55, "emission_width_at_300_K_eV": 0.15}}, "ground_state": {"method": "r²SCAN+rVV10", "program": "our DFT code", "energy_above_hull_meV_per_atom": 38, "magnetic_order": "none"}, "notes_on_the_results": {"notes": ["Aligned by the mean electrostatic potential, HSE06's valence-band top lies 0.46 eV below r²SCAN+rVV10's, and its conduction-band bottom 0.11 eV above r²SCAN+rVV10's, whose gap is 0.30 eV with the supercell's settings. These values leave out spin–orbit coupling, which narrows the ground state's gap by 0.02 eV. Unless it is said below, a deep level stays put while those edges move, so its depth changes by that edge's shift.", "At a charge of +1, it has 6 S at 2.29 to 2.56 Å, where Sb had 6 S at 2.54 Å, and lies 0.3 Å off the site. At a charge of 0, with one unpaired electron and 42% of the atoms' spin on one W, it has 6 S at 2.31 to 2.53 Å, where Sb had 6 S at 2.54 Å. At a charge of −1, it has 6 S at 2.30 to 2.52 Å, where Sb had 6 S at 2.54 Å.", "These energies put the crystal 38 meV per atom above its competing phases of other formulas, so it is taken as level with them, which narrows the chemical potentials' range or fixes them.", "At a charge of 0 the defect can capture a hole from the valence-band top, which frees 0.63 eV. The atoms then move, by 2.0 amu^½ Å in mass-weighted distance, and give 0.08 eV to phonons, so the emission peaks at 0.55 eV. Of that relaxation, 0.03 eV is the correction for the cell's size, mostly for the ions' polarisation beyond it. The motion and its forces are only those within the cell. They relax too little within the cell for the phonons' energy to be told from noise, but by a classical estimate the band is 0.15 eV wide at half its height at 300 K. As it came, that energy is 30 meV, for a Huang–Rhys factor of 2.6, which is only for information. The two states' parabolas cross 0.95 eV up, which is the classical barrier to capture without light. Any error in HSE06's gap passes into these energies. This isn't the light of a transition within W's own d or f shells, which wasn't calculated. With so little relaxation the barrier can't be told from noise either. In our tests in GaN, this method's emission peaks were 0.15 to 0.9 eV too low.", "Where W has a partly filled d or f shell, its levels are less sure, since r²SCAN misplaces such a shell. The spin isn't settled, since with two unpaired electrons the charge of −1 lies only about 0.08 eV higher than with none. Not every starting structure settled in the search for a distortion that traps an electron at a charge of +1, so a lower state at a charge of 0 may have been missed.", "The level (0/−1) lies inside r²SCAN's own conduction band, and would leave the gap if it moved with that edge to HSE06's. The level (0/−1) lies so near the conduction-band bottom that the charge −1 may not be stable. The charge 0 is stable by only 0.11 eV, which is within this method's error, so it may not be stable at all. Each charge's spin was chosen at a k-point that splits degenerate levels, and in PBEsol unless another came close there, so a higher one may be the true one. Only the nearest neighbours are listed, so longer bonds may be left out."], "on_the_method": {"known_error": "Twenty donors' levels were 0.15 eV from measured ones on average, but the seven deeper than 0.1 eV were 0.4 off and the worst 1.4; formation energies were 0.5 eV off for Schottky and Frenkel pairs, nearly all in halides, and a like calculation of neutral oxygen vacancies was 0.8 eV off."}}, "run_times": {"this_property": ["Our DFT code, r²SCAN single point, 2 runs (10 atoms): 8 s (4×4×4 k-mesh) and 12 s (200 k-points) on 4 vCPUs (AMD EPYC).", "Our DFT code, r²SCAN single point with band energies (10 atoms, 100 k-points, bands at 112 k-points): 9 s on 16 vCPUs (AMD EPYC).", "Our DFT code, r²SCAN single point with band energies (10 atoms, 100 k-points, bands at 13 k-points): 15 s on 4 vCPUs (AMD EPYC).", "Our DFT code, HSE06 single point with band energies (10 atoms, 81 k-points, bands at 2 k-points): 77 s on 16 vCPUs (AMD EPYC).", "Our DFT code, HSE06 single point (10 atoms, 81 k-points): 57 s on 16 vCPUs (AMD EPYC).", "Our DFT code, r²SCAN single point with band energies (10 atoms, 98 k-points, bands at 4 k-points): 6 s on 4 vCPUs (AMD EPYC).", "Our DFT code, r²SCAN DFPT permittivity and Born charges with their ground state (10 atoms, 50 k-points): 2.4 min on 16 vCPUs (AMD EPYC).", "Our DFT code, r²SCAN DFPT Γ-point phonons with their ground state (10 atoms, 50 k-points): 8.3 min on 16 vCPUs (AMD EPYC).", "pydefect, finite-size charge corrections, 14 runs: 2 to 3 s each on 4 vCPUs (AMD EPYC), summing to 36 s.", "Its runs, timed or not, include those on the perfect crystal, and any on an element, but not those behind its hull of competing phases."]}}